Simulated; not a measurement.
{"formula": "Rb5ThO5", "space_group": "C2/m", "property": "electric field gradients and quadrupole couplings", "method": {"name": "r²SCAN", "program": "dft", "known_error": "In our tests on 74 crystals, none a known magnet or with a U, 83 quadrupole couplings lay typically 10% from the measured ones, but small ones can be far off, and in four salts with nearly degenerate d orbitals Fe's Mössbauer splittings were mostly 1.6 to 3 times too large."}, "notes": ["The gradients are for atoms at rest. Vzz is the tensor's principal value of largest size. A coupling is the size of eQVzz/h, for the isotope's tabulated quadrupole moment Q (Stone, IAEA, INDC(NDS)-0833, 2021). A site's number counts its element's sites in the structure's order.", "Spin–orbit coupling is left out, which can move the gradients at and beside Th. In our tests it moved some heavy elements' by next to nothing, and Bi's in Bi₂Se₃ by over half.", "We haven't compared a gradient at Th with measurement, so the known error doesn't cover it.", "The gradients are those of the magnetic state, whose order, uneven filling of the orbitals or slight distortion can give a site a gradient or an asymmetry that the structure's symmetry forbids. Where it makes a site's atoms differ, the largest is given. An NQR line leaves out the hyperfine field of that order, which would split it.", "The remaining notes are on the crystal's structure and ground state.", "r²SCAN can give a metal moments that are too large, or that the real one lacks, and can choose the wrong order."], "caution": "Some of these results are doubtful; see the notes after them.", "values": {"sites": {"Rb1": {"Vzz_1e21_V_per_m2": -19.1, "asymmetry": 1.0, "isotope": "87Rb", "quadrupole_coupling_size_MHz": 61.7, "highest_NQR_line_MHz": 35.6}, "Rb2": {"Vzz_1e21_V_per_m2": 8.95, "asymmetry": 0.65, "Vzz_axis": "at 81° to its shortest bond (to O)", "isotope": "87Rb", "quadrupole_coupling_size_MHz": 28.9, "highest_NQR_line_MHz": 15.5}, "Rb3": {"Vzz_1e21_V_per_m2": 12.2, "asymmetry": 0.15, "Vzz_axis": "at 86° to its shortest bond (to O)", "isotope": "87Rb", "quadrupole_coupling_size_MHz": 39.3, "highest_NQR_line_MHz": 19.7}, "Th": {"Vzz_1e21_V_per_m2": -32.5, "asymmetry": 0.01, "isotope": "229Th", "quadrupole_coupling_size_MHz": 2443, "highest_NQR_line_MHz": 733}, "O1": {"Vzz_1e21_V_per_m2": 1.27, "asymmetry": 0.37, "isotope": "17O", "quadrupole_coupling_size_MHz": 0.788, "highest_NQR_line_MHz": 0.23}, "O2": {"Vzz_1e21_V_per_m2": 3.86, "asymmetry": 0.09, "isotope": "17O", "quadrupole_coupling_size_MHz": 2.39, "highest_NQR_line_MHz": 0.715}, "O3": {"Vzz_1e21_V_per_m2": 4.67, "asymmetry": 0.09, "isotope": "17O", "quadrupole_coupling_size_MHz": 2.89, "highest_NQR_line_MHz": 0.866}}}, "structure": {"cell": {"a": 12.953, "b": 5.302, "c": 7.747, "beta": 110.7}, "sites": [["Rb", "2a", 0, 0, 0], ["Rb", "4i", 0.3034, 0, 0.1888], ["Rb", "4i", 0.3289, 0, 0.6642], ["Th", "2c", 0, 0, 0.5], ["O", "2d", 0, 0.5, 0.5], ["O", "4i", 0.128, 0, 0.3685], ["O", "4i", 0.1316, 0, 0.7841]], "relaxed_in": "r²SCAN", "starting_structure": "a calculated one from the Alexandria database"}, "ground_state": {"method": "r²SCAN", "program": "dft", "energy_above_hull_meV_per_atom": 78, "magnetic_order": "ferromagnetic", "kind_of_order_is_decided_in_this_method": false}, "notes_on_the_results": {"notes": ["At Th, O1, O2 and O3, a coarser mesh of k-points may change the gradient by up to a quarter, or by 0.04 × 10²¹ V/m² where it is small.", "Where the asymmetry is near 1, Vzz's sign and axis say little.", "The remaining notes are on the crystal's structure and ground state.", "The magnetic order is undecided, since the lowest states are too close to rank with confidence.", "The ground state's Fermi level lies about 0.2 eV below a gap of about 1.9 eV, with 1 hole between them for every 11 atoms. The crystal's carriers and moments are those of holes in its anions' p bands. A functional without exact exchange spreads such holes too far, and so can a hybrid on the same symmetric structure. A real crystal would probably trap them, on single anions or in bonds between two, and not be a magnetic metal."]}, "run_times": {"this_property": ["r²SCAN single point with electric field gradients, 2 runs (11 atoms, spin-polarised): 69 s (800 k-points) and 77 s (392 k-points) on 16 vCPUs (Intel Xeon)."]}}